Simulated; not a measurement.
{"formula": "CsNpSnSe3", "space_group": "P2_1/m", "property": "band gap", "method": {"name": "HSE06, without phonons or spin–orbit coupling", "program": "dft", "known_error": "We have no test on such magnets, and in our tests on four magnetic dioxides of actinides HSE06 missed the measured gap by 0.3 eV on average."}, "notes": ["The least direct gap is taken within one spin.", "HSE06 with spin–orbit coupling isn't set up here for magnets.", "Spin–orbit coupling, which is left out, splits a partly filled f shell, and may change this gap markedly.", "Coordinates of k are in the reciprocal axes of the conventional cell.", "The remaining notes are on the crystal's structure and ground state.", "A partly filled 5f shell has several states in r²SCAN, and a calculation can end in one that is up to 0.1 eV per atom above the lowest, with another gap and another ranking of the magnetic orders.", "The ground state's moments on neptunium are the spins alone, without the orbital moments that spin–orbit coupling brings. The real moments on neptunium, and their order, may be quite different, or they may vanish.", "r²SCAN puts the filled 5f levels of neptunium too high and the empty ones too low, so the real gap may be much wider than r²SCAN's.", "The ground state's two gaps alone don't show whether spin–orbit coupling has inverted the bands.", "r²SCAN+rVV10 can choose the wrong magnetic order, or give one to a crystal that really has none."], "caution": "The crystal's structure or ground state is in some doubt; see the notes after the results.", "values": {"band_gap_eV": 1.2, "gap_type": "between opposite spins", "valence_top_at": "zone-boundary point k = (0, 0, 0.5)", "conduction_bottom_at": "Γ", "least_direct_gap_eV": 1.25, "least_direct_gap_at": "Γ", "band_gap_with_spin_orbit_eV": null}, "structure": {"cell": {"a": 9.194, "b": 4.243, "c": 11.608, "beta": 109.53}, "sites": [["Cs", "2e", 0.231, 0.25, 0.2704], ["Np", "2e", 0.6397, 0.25, 0.1534], ["Sn", "2e", 0.1367, 0.25, 0.5605], ["Se", "2e", 0.1194, 0.25, 0.7825], ["Se", "2e", 0.5921, 0.25, 0.8939], ["Se", "2e", 0.66, 0.25, 0.4165]], "relaxed_in": "r²SCAN+rVV10", "starting_structure": "a calculated one from the Alexandria database"}, "ground_state": {"method": "r²SCAN+rVV10", "program": "dft", "energy_above_hull_meV_per_atom": 20, "band_gap_eV": 0.34, "band_gap_with_spin_orbit_eV": 0.2, "magnetic_order": "ferromagnetic", "kind_of_order_is_decided_in_this_method": false}, "notes_on_the_results": {"notes": ["The valence top is in the majority spin, and the conduction bottom in the other.", "At their nearest, the two edges' k-points lie 0.29 Å⁻¹ apart.", "The remaining notes are on the crystal's structure and ground state.", "The magnetic order is undecided, since an order that lay near or below parallel spins in rougher runs has no final run on this structure."]}, "run_times": {"this_property": ["HSE06 single point with band energies (12 atoms, 20 k-points, bands at 6 k-points, spin-polarised): 69 min on 16 vCPUs (Intel Xeon).", "PBEsol+U single point, 2 runs (12 atoms, 8 k-points, spin-polarised): 37 s to 7.3 min each on 4 vCPUs (Intel Xeon).", "PBEsol+U search for the lowest filling of the orbitals (12 atoms, 8 k-points, spin-polarised, light settings): 7.6 min on 4 vCPUs (Intel Xeon).", "HSE06 single point with band energies, with its SCF unconverged, 2 runs (12 atoms, 20 k-points, bands at 6 k-points, spin-polarised): 3.5 to 10 min each on 16 vCPUs (Intel Xeon).", "Together these used 23 vCPU-hours."]}}